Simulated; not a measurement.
{"formula": "Mg2C3", "space_group": "Pnnm", "property": "core-level shift in X-ray photoemission", "of": {"line": "C 1s", "reference": "graphite, in space group 194"}, "method": {"name": "r²SCAN without spin–orbit coupling, with a core electron taken out of one atom in a supercell of 80 atoms, and the valence electrons relaxed (ΔSCF). Our own script subtracts the reference crystal's result", "program": "VASP 6.6.1, with our DFT code and pydefect 0.10.1 for a charged supercell's images", "known_error": "In our tests on 31 lines of mostly covalent crystals with a gap and no oxygen or halogen, it missed the measured shifts by 0.3 eV on average, usually too high, and by about 0.9 in diamond, AlN and ZnS, while in ionic oxides most shifts were about 1 eV too high."}, "notes": ["The hole leaves the supercell charged. The screening part includes a correction of +0.41 eV for its periodic images, with the electrons' permittivity of 3.6 to 7.0 that our DFT code gives in r²SCAN.", "Counted from the valence band's top, as the known error's measurements of such crystals are too, a shift tells as much of that top as of the atom's charge. Counted from the Fermi level, as most spectra are, the line would lie higher by up to that top's real distance from the conduction band. The top is r²SCAN's, whose error differs between kinds of state, so a small shift between two crystals with unlike tops may be the functional's.", "The sites of C are numbered as the structure lists them, and a value without a site is the mean over its atoms.", "A positive shift is a higher binding energy than the reference's. The initial-state part is from the level's depth in the ground state, and the screening part is positive where the hole is screened less well than in the reference. Satellites, vibrations and surfaces are left out.", "The level's depth is from the crystal's own cell, and the screening part from two runs of the supercell with the same settings, with the hole and without. There the hole's atom is a species of its own, and the others may have softer PAW files.", "The reference was calculated at its measured structure.", "The remaining notes are on the crystal's structure and ground state.", "The gap in r²SCAN is typically 20 to 30% too narrow, by our tests."], "values": {"binding_energy_from_the_valence_band_top_eV": 283.04, "binding_energy_shift_eV": -1.36, "initial_state_part_eV": -1.4, "screening_part_eV": 0.04, "binding_energy_from_the_valence_band_top_by_site_eV": {"C1": 284.75, "C2": 282.18}, "binding_energy_shift_by_site_eV": {"C1": 0.35, "C2": -2.22}, "initial_state_part_by_site_eV": {"C1": -0.03, "C2": -2.09}, "screening_part_by_site_eV": {"C1": 0.37, "C2": -0.13}, "counted_from": "the valence band's top", "reference_counted_from": "the Fermi level"}, "structure": {"cell": {"a": 5.264, "b": 6.401, "c": 3.718}, "sites": [["Mg", "4g", 0.3917, 0.2089, 0], ["C", "2a", 0, 0, 0], ["C", "4g", 0.207, 0.8827, 0]], "relaxed_in": "r²SCAN", "starting_structure": "a calculated one from the Materials Project"}, "ground_state": {"method": "r²SCAN", "program": "our DFT code", "energy_above_hull_meV_per_atom": 59, "magnetic_order": "none"}, "run_times": {"this_property": ["Our DFT code, r²SCAN DFPT permittivity and Born charges with their ground state (10 atoms, 144 k-points, further k-points of its own for the field's response): 6 s on 16 vCPUs (AMD EPYC).", "pydefect, image-charge correction: 2 s on 4 vCPUs (Intel Xeon).", "Its runs, timed or not, include those on its reference."]}}